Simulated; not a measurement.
{"formula": "CrTeBr", "space_group": "P3m1", "property": "magnetic ordering temperature, exchange couplings and magnons", "method": {"name": "r²SCAN+rVV10 fit to collinear orders' energies, with a classical Monte Carlo", "program": "The DFT code and UppASD 6.0.2", "known_error": "On insulators in our tests, it came within a quarter of the measured ordering temperature for 8 of 17, and was mostly too high."}, "notes": ["These values belong to the calculated collinear order, which may well not be the real one, and another order would have others.", "The couplings are from the energies of collinear orders, with the relaxed crystal held. 16 runs were made, in cells of up to 12 atoms. The k-meshes have 64 to 144 points.", "The Curie–Weiss temperature is much rougher than an ordering temperature, and can have the wrong sign where couplings compete.", "A coupling's neighbours are the number of such pairs that an atom of its first site has, on average.", "With the same couplings, quantum spins S would have mean-field and Curie–Weiss temperatures (S + 1)/S times as large as these classical ones.", "For Cr, Mn, Fe and Ni, r²SCAN's couplings are about 1.2 to 2.2 times too strong (judging by Alaei et al., arXiv:2504.15764). Classical spins order too low, which partly hides that in the temperature.", "The values leave out spin–orbit coupling.", "The remaining notes are on the crystal's structure and ground state.", "Without a U, the gap in r²SCAN+rVV10 of a compound with moments on an open d shell can be several times too narrow.", "With spin–orbit coupling a gap in r²SCAN+rVV10 is usually too narrow, so it needn't be nearer the real one than the gap without.", "r²SCAN+rVV10 can choose the wrong magnetic order, or give one to a crystal that really has none."], "caution": "The crystal's structure or ground state is in some doubt; see the notes after the results.", "structure": {"cell": {"a": 3.771, "c": 6.477}, "sites": [["Cr", "1a", 0, 0, 0], ["Te", "1b", "1/3", "2/3", 0.24], ["Br", "1c", "2/3", "1/3", 0.7663]], "relaxed_in": "r²SCAN+rVV10", "starting_structure": "a calculated one from the Alexandria database"}, "values": {"curie_temperature_K": 182, "mean_field_temperature_K": 421, "curie_weiss_temperature_K": 421, "model_keeps_the_order": true, "magnon_bandwidth_meV": 120, "spin_wave_stiffness_meV_Å2": 53, "exchange_stiffness_pJ_per_m": 0.8, "mean_spins_with_what_they_induce_μB": {"Cr": 3.0}, "chief_couplings": [{"pair": "Cr–Cr", "distance_Å": 3.77, "neighbours": 6, "J_meV": 20.9}, {"pair": "Cr–Cr", "distance_Å": 6.53, "neighbours": 6, "J_meV": 1.4}, {"pair": "Cr–Cr", "distance_Å": 7.49, "neighbours": 12, "J_meV": 0.07}, {"pair": "Cr–Cr", "distance_Å": 7.54, "neighbours": 6, "J_meV": -4.3}]}, "ground_state": {"method": "r²SCAN+rVV10", "program": "dft", "energy_above_hull_meV_per_atom": 0, "magnetic_order": "ferromagnetic", "kind_of_order_is_decided_in_this_method": false}, "notes_on_the_results": {"notes": ["They are fitted to E = −Σ J e·e over pairs of unit vectors, so a positive J favours parallel spins. There are 5 couplings, out to 7.5 Å, which take in those of longer bonds. Of the couplings, 1 is too small to tell from none, and taken as none. The fit misses the energies by 0.16 meV per spin, where those energies span 90 meV per spin.", "All of one atom's couplings add up to: Cr +109 meV.", "In the model this order is stable against every small turn, so no spiral, canting or other order lies lower.", "The magnons are from linear spin-wave theory without anisotropy. Their stiffness is the geometric mean of three principal values that run from 12 to 110 meV Å².", "The remaining notes are on the crystal's structure and ground state.", "The magnetic order is undecided, since the lowest states are too close to rank with confidence.", "The gap depends on the order: in r²SCAN+rVV10 and on the same k-points, another state, with opposed spins and no net moment, has a gap that is 0.24 eV wider."]}, "run_times": {"this_property": ["r²SCAN+rVV10 single point, 6 runs (6 atoms, spin-polarised): from 12 s (144 k-points) to 51 s (128 k-points) on 4 vCPUs (Intel Xeon), summing to 2.3 min.", "r²SCAN+rVV10 single point, 10 runs (12 atoms, spin-polarised): from 9 s to 23 s (both of those: 72 k-points) on 16 vCPUs (Intel Xeon), summing to 2.6 min.", "UppASD, classical Heisenberg Monte Carlo temperature scan with the model's ground state and spin waves (1 spin and 15 couplings per cell, supercells of some thousands of spins): 19 s on 16 vCPUs (AMD EPYC).", "Together these used 56 vCPU-minutes."]}}